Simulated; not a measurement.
{"material": "amorphous Ta₇₄Zr₂₁Si₅ oxide", "family": "optical oxide films and glasses", "design": {"base": "Ta", "second": "Si", "second_percent": 5, "third": "Zr", "third_percent": 21, "fourth": null, "fourth_percent": 0}, "nominal_atomic_percent": {"O": 70.33, "Si": 1.48, "Ta": 21.96, "Zr": 6.23}, "method": "One cell of this glass, which learned potentials quenched from the melt and DFT then relaxed. One cell's values scatter about the glass's. Springs kept the hot anions from pairing. So fast a quench leaves more disorder than a real glass has, and the composition may really crystallise or unmix. VASP then calculated the cells in r²SCAN+rVV10 at one k-point, without spin. A cell counts as relaxed if no force is over 0.15 eV/Å. A learned potential proposes how the ions follow a strain or a field, and directions in which it slides are pinned. That can leave one cell's modulus a fifth too high. The moduli are Voigt's averages, an upper bound. Neighbours are counted within 1.32 times the cation's usual distance to its three nearest anions, and their means are over the cations. The mean bond length averages each kind of bond's median. The formation energy is from the elements' crystals and molecules, whose runs had their own cutoff and k-meshes, with no correction. The electrons' responses are plain r²SCAN's. The spectrum is of independent electrons on a finer mesh, with the empty bands raised by HSE06's shift. Tauc's line is fitted where α is 30,000 to 200,000 per cm, and no gap is given where it ends well below the cells' lowest transitions. The index is at 633 nm, from ε∞ in a finite field, with that spectrum's dispersion.", "check_against_measurements": {"summary": "Against measurements on dense films and bulk glasses of oxides and oxynitrides, this method's mean error, and its root-mean-square error in a change, were: density 1% low and 5% (45 cases); Young's modulus 18% low and 21% (29 cases); index 1% high and 3% (34 cases); dielectric constant κ 3% low and 37% (76 cases); Tauc gap 13% low and 23% (31 cases, and 1 with no value). Over amorphous materials of all sorts, they were 1% high and 2% for 50 bond lengths, and 1% high and 13% for 53 coordination numbers. No formation energy or thermal conductivity was compared.", "properties": {"density": {"bar": "met", "least_change_taken_as_resolved": "12%"}, "Young's modulus": {"bar": "missed, with an error in a change of 21% (23% among films), against a bar of 11% and 64% for predicting no change", "least_change_taken_as_resolved": "26%"}, "refractive index": {"bar": "missed, with an error in a change of 4.1% among films, against a bar of 3.5% and 19% for predicting no change", "least_change_taken_as_resolved": "7%"}, "dielectric constant κ": {"bar": "missed, with an error in a change of 37% (45% among films), against a bar of 15% and 90% for predicting no change", "least_change_taken_as_resolved": "57%"}, "Tauc gap": {"bar": "missed, with an error in a change of 23%, against a bar of 9% and 39% for predicting no change", "least_change_taken_as_resolved": "26%"}, "mean bond length": {"bar": "missed, with an error in a change of 2.7% among films, against a bar of 2% and 22% for predicting no change", "least_change_taken_as_resolved": "4%"}, "mean coordination number": {"bar": "missed, with an error in a change of 13% (15% among films), against a bar of 10% and 69% for predicting no change", "least_change_taken_as_resolved": "17%"}}}, "atoms_in_the_cell": {"O": 71, "Si": 1, "Ta": 22, "Zr": 7}, "density_g_per_cm3": 6.698, "youngs_modulus_gpa": 72.294, "mean_coordination": 5.633, "mean_bond_length_angstrom": 1.978, "formation_energy_ev_per_atom": -3.122, "static_dielectric_constant": 17.062, "refractive_index": 2.055, "tauc_gap_ev": 4.706, "bulk_modulus_gpa": 52.739, "shear_modulus_gpa": 28.428, "electronic_dielectric_constant": 4.058, "hse06_gap_between_levels_at_gamma_ev": 4.736, "failures": [], "structure_from_the_learned_potential": {"cubic_cell_side_angstrom": 11.336, "positions_angstrom": {"O": [[2.546, 10.017, 2.514], [8.676, 9.882, 8.479], [9.041, 5.236, 0.683], [7.2, 0.491, 1.754], [9.921, 3.411, 4.135], [4.503, 2.203, 9.164], [7.772, 4.502, 3.041], [10.654, 0.583, 8.808], [7.288, 7.941, 4.894], [8.745, 0.21, 10.775], [8.394, 5.174, 5.437], [4.305, 0.478, 1.052], [6.044, 3.452, 1.118], [3.697, 3.152, 3.352], [8.274, 10.02, 3.214], [10.795, 6.202, 4.821], [7.124, 4.75, 10.272], [10.145, 0.242, 1.912], [3.241, 3.102, 0.953], [0.654, 3.533, 7.443], [0.119, 1.825, 5.278], [1.4, 9.537, 5.755], [1.794, 4.483, 4.339], [4.546, 7.621, 6.126], [5.076, 0.342, 3.358], [1.644, 0.823, 7.217], [1.283, 9.436, 0.218], [7.478, 8.962, 1.135], [1.834, 7.238, 7.609], [6.671, 8.927, 9.825], [10.141, 8.529, 6.562], [2.707, 0.764, 4.655], [2.255, 7.211, 4.899], [5.548, 9.111, 3.374], [9.686, 2.68, 1.782], [2.96, 9.669, 7.984], [4.023, 9.956, 5.552], [0.379, 9.265, 8.913], [5.569, 6.397, 11.314], [4.244, 2.464, 6.204], [1.967, 2.178, 9.611], [5.762, 4.17, 7.817], [11.055, 5.065, 2.431], [2.894, 10.968, 10.153], [8.874, 1.083, 4.255], [5.479, 4.752, 4.92], [2.216, 5.75, 2.25], [5.346, 6.954, 8.813], [8.086, 7.344, 7.993], [6.449, 2.281, 3.713], [6.438, 9.246, 7.246], [7.008, 2.555, 6.223], [4.998, 0.466, 7.433], [8.908, 6.982, 2.996], [1.435, 5.065, 9.649], [3.286, 7.945, 10.132], [10.709, 5.863, 7.632], [7.29, 1.717, 8.951], [0.983, 3.939, 0.534], [0.472, 8.066, 2.889], [10.076, 9.291, 0.907], [9.899, 2.982, 10.424], [4.737, 9.109, 0.69], [2.825, 4.922, 6.974], [6.359, 6.621, 2.311], [0.866, 2.38, 2.704], [10.696, 11.208, 6.429], [3.972, 4.627, 10.107], [0.239, 11.181, 3.696], [6.493, 10.893, 5.262], [9.464, 2.416, 7.684]], "Si": [[7.443, 8.778, 8.404]], "Ta": [[5.791, 8.929, 5.505], [1.21, 5.402, 7.861], [2.822, 8.433, 6.489], [2.453, 3.626, 10.576], [5.864, 2.219, 7.82], [5.6, 5.203, 9.362], [9.537, 5.227, 3.636], [9.126, 1.555, 9.484], [7.032, 3.812, 4.785], [7.342, 8.072, 2.851], [1.177, 11.332, 5.312], [5.164, 8.003, 10.55], [1.108, 6.503, 3.669], [7.315, 0.288, 3.656], [4.293, 10.262, 2.128], [2.054, 9.336, 9.879], [8.673, 10.521, 1.09], [10.502, 1.684, 3.368], [10.352, 3.958, 0.711], [10.405, 9.907, 7.747], [2.069, 3.82, 2.469], [11.18, 1.901, 7.182]], "Zr": [[3.588, 4.129, 5.355], [6.991, 5.135, 1.036], [0.367, 9.83, 1.971], [9.32, 6.685, 6.563], [4.978, 2.111, 2.019], [4.574, 0.574, 5.362], [3.209, 0.745, 8.571]]}}, "structure_relaxed_by_dft": {"cubic_cell_side_angstrom": 11.276, "positions_angstrom": {"O": [[2.458, 9.998, 2.461], [8.566, 9.974, 8.352], [9.121, 5.227, 0.682], [7.087, 0.482, 1.766], [9.885, 3.366, 4.084], [4.153, 2.341, 9.211], [7.764, 4.47, 3.04], [10.535, 0.596, 8.711], [7.288, 7.879, 4.927], [8.619, 0.247, 10.696], [8.399, 5.12, 5.431], [4.316, 0.435, 1.033], [6.121, 3.416, 1.073], [3.772, 3.165, 3.276], [8.232, 9.946, 3.183], [10.774, 6.13, 4.793], [7.205, 4.722, 10.194], [10.04, 0.237, 1.849], [3.321, 2.974, 0.883], [0.579, 3.55, 7.346], [0.148, 1.817, 5.19], [1.359, 9.473, 5.771], [1.808, 4.436, 4.256], [4.511, 7.534, 6.099], [5.04, 0.346, 3.393], [1.575, 0.797, 7.15], [1.225, 8.997, 0.211], [7.382, 8.874, 1.133], [1.885, 7.26, 7.767], [6.664, 9.086, 9.822], [10.026, 8.539, 6.432], [2.709, 0.73, 4.619], [2.222, 7.162, 4.951], [5.515, 9.054, 3.419], [9.74, 2.682, 1.71], [2.908, 9.676, 7.979], [3.99, 9.895, 5.586], [0.279, 9.216, 8.853], [5.726, 6.424, 11.261], [4.161, 2.494, 6.17], [1.734, 2.031, 9.577], [5.575, 4.218, 7.824], [11.102, 5.024, 2.403], [2.65, 10.78, 10.213], [8.865, 1.059, 4.238], [5.534, 4.745, 4.898], [2.307, 5.735, 2.225], [5.467, 7.053, 8.785], [8.078, 7.4, 8.015], [6.48, 2.253, 3.716], [6.324, 9.221, 7.243], [6.827, 2.52, 6.277], [4.831, 0.537, 7.527], [8.887, 6.929, 2.949], [1.558, 4.87, 9.535], [3.392, 7.864, 10.075], [10.664, 5.945, 7.644], [7.11, 1.837, 8.979], [1.126, 3.874, 0.477], [0.458, 7.988, 2.889], [9.962, 9.236, 0.819], [9.853, 2.982, 10.302], [4.679, 9.025, 0.793], [2.772, 4.96, 6.838], [6.315, 6.541, 2.355], [0.928, 2.351, 2.674], [10.597, 11.184, 6.313], [4.068, 4.725, 10.154], [0.221, 11.093, 3.617], [6.454, 10.844, 5.285], [9.319, 2.39, 7.57]], "Si": [[7.376, 8.826, 8.384]], "Ta": [[5.752, 8.852, 5.492], [1.212, 5.379, 7.815], [2.805, 8.391, 6.499], [2.666, 3.433, 10.378], [5.685, 2.295, 7.84], [5.663, 5.296, 9.362], [9.558, 5.173, 3.582], [8.999, 1.59, 9.386], [7.066, 3.777, 4.792], [7.307, 7.994, 2.864], [1.148, 11.258, 5.246], [5.23, 8.045, 10.554], [1.154, 6.423, 3.64], [7.288, 0.267, 3.681], [4.234, 10.22, 2.17], [1.981, 9.089, 9.801], [8.567, 10.466, 1.039], [10.485, 1.646, 3.285], [10.435, 3.939, 0.618], [10.305, 9.903, 7.655], [2.128, 3.786, 2.35], [11.07, 1.897, 7.098]], "Zr": [[3.602, 4.155, 5.251], [7.068, 5.104, 1.027], [0.338, 9.687, 1.894], [9.254, 6.706, 6.542], [5.066, 2.064, 1.977], [4.536, 0.588, 5.406], [2.982, 0.647, 8.629]]}}, "run_times": ["melt and quench on the learned potential PET-MAD-S 1.6 (with VASP's single points, to correct its pressure), 6 runs (98 to 101 atoms): 5,810 to 7,485 s each on 4 vCPUs (AMD EPYC).", "r²SCAN+rVV10 relaxation in VASP, 6 runs (98 to 101 atoms): 368 to 6,227 s each on 16 vCPUs (AMD EPYC, Intel Xeon).", "r²SCAN response to a field in VASP, 4 runs (98 to 101 atoms): 1,475 to 5,356 s each on 16 vCPUs (AMD EPYC, Intel Xeon).", "r²SCAN+rVV10 force constants in VASP, 4 runs (98 to 101 atoms): 580 to 1,008 s each on 16 vCPUs (AMD EPYC, Intel Xeon).", "r²SCAN+rVV10 elastic constants in VASP, 5 runs (98 to 101 atoms): 762 to 1,281 s each on 16 vCPUs (Intel Xeon).", "HSE06 levels in VASP, 4 runs (98 to 101 atoms): 265 to 329 s each on 16 vCPUs (AMD EPYC, Intel Xeon).", "r²SCAN optical spectrum in VASP, 4 runs (98 to 101 atoms): 528 to 1,144 s each on 16 vCPUs (AMD EPYC, Intel Xeon).", "r²SCAN response to a field in VASP (again, by damped steps, as the Born charges had missed their sum rule) (98 atoms): 6,433 s on 16 vCPUs (AMD EPYC).", "r²SCAN+rVV10 elastic constants in VASP, with no result: 3,378 s on 16 vCPUs (AMD EPYC)."]}